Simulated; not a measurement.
{"formula": "Fe6Si", "space_group": "R-3m", "property": "surface energy and work function", "of": {"face": "(1 0 -1 1)", "termination": "half a plane of Si, with Fe at 0.49 Å beneath it as cut"}, "method": {"name": "r²SCAN on a slab", "program": "dft", "known_error": "In our r²SCAN tests on four faces of Fe and Ni, work functions were 0.25 to 1.0 eV too low, and Fe's mean surface energy matched measurement; other magnets' are untested."}, "notes": ["The slab was started in the crystal's magnetic order, and no other was tried at the face.", "The surface stress is rough: in our test on one face of a metal, it went from 0.8 to 1.9 N/m with the mesh and the thickness.", "The moments are sizes, for each element's outermost atoms, however deep those lie. Each is within a sphere whose radius is about 0.4 of its atom's shortest bond, so a change in that bond at the face changes the value by that alone.", "The cut leaves half of one plane on each side, and a face that ends in a whole plane can have very different values.", "The cut breaks 55.3 Fe–Fe (2.45 to 2.86 Å) and 29.8 Fe–Si (2.47 to 2.82 Å) bonds per nm², for the two new faces together.", "The slab is bare and stoichiometric. A learned potential (PET-OMat) chose its cut and starting positions, from which r²SCAN relaxed it. A reconstruction may have been missed, and no other thickness was tried.", "The remaining notes are on the crystal's structure and ground state.", "r²SCAN puts the magnetic metals Cr, Fe and Co too low in energy beside many of their compounds, so one that has been made can seem unstable, most of all where that element is among its competing phases.", "r²SCAN can give a metal moments that are too large, or that the real one lacks, and can choose the wrong order."], "structure": {"cell": {"a": 4.026, "c": 17.177}, "sites": [["Fe", "6c", 0, 0, 0.1437], ["Fe", "6c", 0, 0, 0.285], ["Fe", "6c", 0, 0, 0.4267], ["Si", "3a", 0, 0, 0]], "relaxed_in": "r²SCAN", "starting_structure": "a guess, made by putting other elements into another crystal's structure, and relaxing or resizing it with learned potentials", "slab": {"atoms": 56, "thickness_A": 13.7, "surface_cell": {"a": 4.03, "b": 11.69, "gamma": 90.0}}}, "values": {"surface_energy_J_per_m2": 2.62, "work_function_eV": 4.26, "tensile_surface_stress_averaged_over_directions_N_per_m": 1.4, "outer_atoms_move_out_from_slab_middle_A": {"Si": -0.23}, "moment_within_spheres_of_topmost_atoms_μB": {"Fe": 3.01}, "their_moment_within_spheres_in_the_crystal_μB": {"Fe": 2.7}}, "ground_state": {"method": "r²SCAN", "program": "dft", "energy_above_hull_meV_per_atom": 3, "magnetic_order": "ferromagnetic"}, "notes_on_the_results": {"notes": ["Another cut of this face gives 2.57 J/m², as the mean of its two sides.", "Another cut of this face gives 2.58 J/m², as the mean of its two sides."]}, "run_times": {"this_property": ["The learned potential PET-OMat, first guess at the structure, which DFT may not use (7 atoms): 9 s on 4 vCPUs (Intel Xeon).", "The learned potential PET-OMat, screening and relaxations of candidate slabs, 3 runs (at most 96 atoms): from 29 s (1 face) to 1.9 min (16 faces) on 16 vCPUs, summing to 3.0 min.", "r²SCAN relaxation in a fixed cell, 7 runs (spin-polarised, cell with vacuum): from 20 s (14 atoms, 81 k-points, 5 steps) to 6.5 min (56 atoms, 30 k-points, 5 steps) on 16 vCPUs, summing to 17 min.", "r²SCAN single point, 13 runs (spin-polarised): from 16 s (14 atoms, 196 k-points, cell with vacuum) to 6.3 min (56 atoms, 63 k-points, cell with vacuum) on 16 vCPUs, summing to 25 min.", "Together these used 12 vCPU-hours.", "These runs were for 7 cuts of its faces together."]}}